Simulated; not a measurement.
{"formula": "Ba2Bi2O5", "space_group": "P2_1/c", "property": "point defect", "of": {"defect": "interstitial H"}, "method": {"name": "r²SCAN supercell at one k-point, searched from several starting structures in PBEsol, relaxed in VASP, given its energies by single points in our DFT code, corrected for its size, and set against HSE06's band edges, with VASP's changes of energy in a larger supercell of 108 atoms", "program": "VASP 6.6.1 for the supercells' structures, with our DFT code for their energies, our DFT code for the band edges and the permittivity, and pydefect 0.10.1 for the correction", "known_error": "This sort of defect wasn't checked systematically, but donors' levels deeper than 0.1 eV were 0.4 eV from measured ones on average, and anion vacancies' 0.6 eV; formation energies were 0.5 eV off for Schottky and Frenkel pairs, nearly all in halides, and a like calculation of neutral oxygen vacancies was 0.8 eV off; those tests had no larger supercell. All those tests but the oxygen vacancies' had VASP's energies for the supercells, and not our DFT code's. The cells weren't relaxed again in our DFT code, which would usually change the energies only slightly."}, "notes": ["Charges from +1 to −1 were calculated, in a supercell of 54 atoms whose images lie 9.7 Å apart. There, at one mean-value k-point, away from Γ, VASP relaxed 32 defect structures with PBEsol, and then, with r²SCAN, the best at each charge that the defect held. A relaxation stops, often at its first step in the second functional, once it is predicted to gain under 4 meV more in the first or 8 meV in the second, and that gain is counted. One that runs out of steps may have up to 50 meV left. The size correction (after Kumagai and Oba) uses a static permittivity of 16 to 69 by axis.", "Only its likeliest places were calculated, so a lower one may have been missed. Only the nearest neighbours are listed, so longer bonds may be left out. In such a compound of Bi, HSE06's gap may be too wide as well as too narrow, and the levels' depths err with it. The edges' error also passes into the formation energies of charged states, and of those with a shallow or localised carrier.", "The remaining notes are on the crystal's structure and ground state.", "With spin–orbit coupling a gap in r²SCAN is usually too narrow, so it needn't be nearer the real one than the gap without."], "caution": "Some of these results are doubtful; see the notes after them.", "structure": {"cell": {"a": 7.415, "b": 7.543, "c": 6.167, "beta": 100.4}, "sites": [["Ba", "4e", 0.3664, 0.0759, 0.2243], ["Bi", "4e", 0.1293, 0.6199, 0.2298], ["O", "2a", 0, 0, 0], ["O", "4e", 0.3089, 0.7313, 0.961], ["O", "4e", 0.3138, 0.0874, 0.7567]], "relaxed_in": "r²SCAN", "starting_structure": "a calculated one from the Materials Project"}, "values": {"host_band_gap_eV": 2.94, "stable_charges": null, "transition_levels": [{"charges": "+1/0", "above_valence_band_eV": null, "below_conduction_band_eV": null}, {"charges": "0/-1", "above_valence_band_eV": null, "below_conduction_band_eV": null}], "formation_energy_with_fermi_level_at_valence_band_top_eV": {"+1": -1.46, "0": null, "-1": 3.92}, "formation_energy_with_fermi_level_in_mid_gap_eV": 0.01, "growth_for_these_energies": {"favours_the_defect": "most", "chemical_potentials_from_elements_at_0_K_eV": {"H": -0.71}, "in_equilibrium_with": ["H₂ gas at 1000 K and 1 bar"]}, "unpaired_electrons": {"+1": 0, "0": 1, "-1": 0}}, "ground_state": {"method": "r²SCAN", "program": "our DFT code", "energy_above_hull_meV_per_atom": 0, "magnetic_order": "none"}, "notes_on_the_results": {"notes": ["Aligned by the mean electrostatic potential, HSE06's valence-band top lies 0.47 eV below r²SCAN's, and its conduction-band bottom 0.16 eV above r²SCAN's, whose gap is 2.31 eV with the supercell's settings. These values leave out spin–orbit coupling, which narrows the ground state's gap by 0.12 eV. Unless it is said below, a deep level stays put while those edges move, so its depth changes by that edge's shift.", "The formation energies and levels are from single points in our DFT code with r²SCAN, at the same k-point, on the structures that VASP relaxed: the perfect cell's and the defect's at charges of +1, 0 and −1, and also as the trapped electron distorts it. The elements' energies are our DFT code's too, as the chemical potentials are. The structures, the spins, the orbitals that decide which states count, the changes in the larger supercell and the relaxation that follows a capture are VASP's. So are r²SCAN's own gap and band edges above.", "With r²SCAN, VASP also relaxed the states that are stable or nearly so in a larger supercell, of 108 atoms whose images lie 12.9 Å apart, and corrected them likewise. That changed their energies by +0.03 eV at +1, +0.08 eV at 0 with the electron trapped and +0.19 eV at −1. The results include those changes, while the structures, the relaxation that follows a capture and any other state's energy are the first cell's. Counting from the valence-band top, the first cell alone gave (+1/0) at 2.56 eV; (0/−1) unsettled at 2.65 eV. Not all of that is settled.", "The charges' crossing (+1/−1) lies 2.69 eV above the valence-band top.", "At a charge of +1, it has 1 O at 0.98 Å. At a charge of −1, it has 1 O at 0.99 Å. At a charge of 0 the defect has the localised electron. 26% of its orbital is on one Bi, with 20% on another Bi and 20% in all on two O, up to 5.7 Å away. The first Bi's 4 bonds to O, of 2.07 to 2.39 Å, lengthen by between 0.02 and 0.20 Å.", "The following capture's numbers are only for information, and aren't settled, since the energy of one of its two charges isn't. At a charge of 0 the defect can capture a hole from the valence-band top, which frees 2.62 eV. The atoms then move, by 2.7 amu^½ Å in mass-weighted distance, and give 0.75 eV to phonons, so the emission peaks at 1.87 eV. Of that relaxation, 0.28 eV is the correction for the cell's size, mostly for the ions' polarisation beyond it. The motion and its forces are only those within the cell. By the forces that set off that motion, the phonons' mean energy is 47 meV, and so the Huang–Rhys factor is 16. That makes the band 0.44 eV wide at half its height in the cold, and 0.52 eV at 300 K. The two states' parabolas cross 1.2 eV up, which is the classical barrier to capture without light. Any error in HSE06's gap passes into these energies.", "In r²SCAN the lowest state at a charge of −1 came from the proton's own structure, and lies 0.29 eV below the best from the other starting structures. From +1 to that state the H stays bonded to O, and one Bi–O bond lengthens from 2.14 to 2.75 Å.", "At a charge of 0 the electron is loosely trapped. In our tests such ones came out up to 1.1 eV deeper than in HSE06, so that charge's energy and levels aren't settled. H is bonded at −1 as it is at +1, so it isn't a hydride there, and the two electrons are on the host.", "These numbers aren't settled, and are only for information. The charges that came out stable are +1, 0 and −1. With the Fermi level at the valence-band top, the formation energy came out at 1.16 eV at a charge of 0. A localised carrier's energy is from an orbital of the distorted cell without it, and moves with its band edge from r²SCAN to HSE06. Counted from the valence-band top, the runs put the level (+1/0) at 2.62 eV and the level (0/−1) at 2.76 eV.", "H₂ is taken as no richer than at 1000 K and 1 bar, and all else is at 0 K. Steam and hydrogen's other gaseous compounds are counted only as solids at 0 K, so in a crystal that hydrogen reduces easily the true formation energy is higher. With the Fermi level less than 1.46 eV above the valence-band top its energy is below zero, so it would form until it had pushed the Fermi level back.", "The remaining notes are on the crystal's structure and ground state.", "Learned potentials relaxed some other structures of this formula and put them higher, and DFT didn't calculate them, so one may still be lower.", "Without spin–orbit coupling, a wide gap in r²SCAN of an oxide of Bi is typically within about 10% of the measured edge of absorption."]}, "run_times": {"this_property": ["Our DFT code, r²SCAN single point, 6 runs: from 12 s (18 atoms, 36 k-points) to 58 s (55 atoms, 1 k-point, spin-polarised) on 4 vCPUs, summing to 2.9 min.", "Our DFT code, HSE06 single point with band energies (18 atoms, 36 k-points, bands at 6 k-points): 2.6 min on 16 vCPUs (AMD EPYC).", "Our DFT code, r²SCAN single point with band energies, 2 runs (18 atoms, 60 k-points): 18 s (bands at 13 k-points) and 21 s (bands at 4 k-points) on 4 vCPUs.", "Our DFT code, r²SCAN DFPT Γ-point phonons, permittivity and Born charges with their ground state (18 atoms, 48 k-points, further k-points of its own for the field's response): 74 s on 16 vCPUs (AMD EPYC).", "Our DFT code, r²SCAN DFPT Γ-point phonons with their ground state (18 atoms, 160 k-points): 1.9 min on 16 vCPUs (AMD EPYC).", "pydefect, finite-size charge corrections, 42 runs: 2 to 4 s each on 4 vCPUs, summing to 1.9 min.", "Its runs, timed or not, include those on the perfect crystal, and any on an element, but not those behind its hull of competing phases."]}}